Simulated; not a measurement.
{"formula": "HfZrAs2Se2", "space_group": "Imm2", "property": "optical response and colour of a metal", "method": {"name": "r²SCAN", "program": "dft", "known_error": "In our tests on 21 metals, its reflectance near 633 nm missed the measured one by 4 percentage points in the median, but by 19 to 28 in copper, TiN and AuAl₂, and in an earlier test by 38 in VN."}, "notes": ["The spectrum is that of independent particles, without local fields or spin–orbit coupling. The free electrons' damping isn't calculated, but taken as 0.1 eV. The transitions between bands are smeared by 0.1 eV, and their lifetimes, which would smooth peaks and dips, are left out.", "A reflectance is a flat surface's at normal incidence, and the colour is that of its mirror reflection in daylight. They and ε are means over polarisations. The film is free-standing and has that mean ε, and the sunlight is AM1.5G. The sphere is far smaller than the wavelength, and a value for a range is a mean over photon energy."], "caution": "Some of these results are doubtful; see the notes after them.", "structure": {"cell": {"a": 3.672, "b": 5.219, "c": 12.787}, "sites": [["Hf", "2a", 0, 0, 0], ["Zr", "2a", 0, 0, 0.2633], ["As", "4d", 0, 0.2377, 0.631], ["Se", "2b", 0, 0.5, 0.3442], ["Se", "2b", 0, 0.5, 0.9222]], "relaxed_in": "r²SCAN", "starting_structure": "a calculated one from the Open Quantum Materials Database"}, "values": {"unscreened_plasma_energy_of_free_electrons_eV": null, "polarisation_of_plasmon_and_onset": "none, as they are those of the mean ε", "lowest_plasmon_eV": null, "interband_onset_eV": null, "reflectance_percent": {"450 nm": 42, "550 nm": 43, "633 nm": 44, "650 nm": 44}, "permittivity_at_633_nm": {"ε1": 6.4, "ε2": 14}, "interband_ε2": {"0.5 eV": 29, "0.75 eV": 13, "1 eV": 9.7, "1.25 eV": 9.7, "1.5 eV": 14, "2 eV": 13, "3 eV": 12, "5 eV": 10}, "colour_CIELAB": {"L*": 72, "a*": 0, "b*": 2, "C*": 2}, "sunlight_absorbed_by_an_opaque_piece_percent": 55, "daylight_through_a_10_nm_film_percent": 33, "width_of_hyperbolic_range_eV": 0.47, "absorption_of_a_small_sphere_in_water_um2_per_um3": {"400 to 700 nm": 9.7, "700 to 1350 nm": 5.8}, "mean_interband_ε2_from_800_to_2500_nm": 13}, "ground_state": {"method": "r²SCAN", "program": "dft", "energy_above_hull_meV_per_atom": 23, "magnetic_order": "none"}, "notes_on_the_results": {"notes": ["In this method it is a semimetal, whose few free carriers depend on how the Fermi level is smeared. Their plasma energy comes out about 1.4 eV (2.1 along a, 0.8 along b and 0.9 along c), which is too rough to count as a value, and the plasmon gets none either.", "Up to 8 eV, the mean ε₂ of the transitions between bands has local peaks of 23 at 1.7 eV and 17 at 3.7 eV. It is already over 1 at 0.3 eV, the lowest energy that is looked at, so no onset is given.", "At 633 nm, by axis, ε is 11 + 4.6i along a, −4.9 + 30i along b and 13 + 7.9i along c. Depending on the polarisation, it reflects 32% along a, 63% along b and 37% along c, a contrast of 31 points.", "Between 0.5 and 5 eV, a small sphere of it in water absorbs with its most prominent peak at 1.25 eV, where its cross-section for each volume is 8.8 μm² per μm³ and ε is −1.8 + 5.8i for the polarisation that absorbs most. By 5 eV that cross-section has risen further, to 41. The sphere's plasmon needs ε₁ near −3.5 and a small ε₂.", "From 0.55 eV to 1.02 eV the crystal is hyperbolic: ε₁ is negative for one polarisation and positive for another, and in both larger in size than ε₂. The loss matters least at 0.88 eV, where ε is −17 + 14i along a, 32 + 5.3i along b and 11 + 12i along c. Its lower end is set by the negative ε₁, and just beyond it ε is −50 + 51i along a. Its upper end is set by the negative ε₁, and just beyond it ε is −9.1 + 9.1i along a."]}, "run_times": {"this_property": ["r²SCAN single point with independent-particle optics (6 atoms, 480 k-points, 240-point k-mesh for the optics, 97 bands, k·p interpolation between the k-points): 64 s on 4 vCPUs (AMD EPYC)."]}}